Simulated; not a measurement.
{"series": "Displacing an atom X, bonded to 3 A, in crystals AX2 of the 2H structure, with the kick's direction fixed (random direction 1, along [−1 0.24 0.76 0.03], 38° from pointing at a bonded neighbour)", "what_changes": "the crystal", "about": "These values are gathered from the members' own records, and the series may have further members that aren't given here. A pair of members is compared in the methods that have both. The methods disagree on it if two put it in opposite orders, each by more than any stated margin, and it's otherwise too close to tell if one is within that margin. Signs are counted likewise. A percentage is null where the mean size is within the margin. Agreement between methods doesn't show that they're right.", "quantities": [{"quantity": "the threshold displacement energy for any lasting damage, in eV", "methods_and_checks": ["Molecular dynamics in r²SCAN, in VASP, from rest, in cells of about 140 to 200 atoms. The damage may be among any of the crystal's elements, and not only the struck one. In crystals of this sort these thresholds haven't been checked against measurements. In oxides, the same method's least thresholds for O came out 60% and 72% under two measured ones."], "members": [{"member": "S in MoS2", "note": "This is the bulk crystal, in which the next layer stops an atom that would leave a monolayer.", "r²SCAN": 18.0}, {"member": "S in WS2", "note": "This is the bulk crystal, in which the next layer stops an atom that would leave a monolayer.", "r²SCAN": 19.7}, {"member": "Se in WSe2", "note": "This is the bulk crystal, in which the next layer stops an atom that would leave a monolayer.", "r²SCAN": 26.0}]}, {"quantity": "the threshold displacement energy for a vacancy and an interstitial, in eV", "methods_and_checks": ["Molecular dynamics in r²SCAN, in VASP, from rest, in cells of about 140 to 200 atoms. The damage may be among any of the crystal's elements, and not only the struck one. In crystals of this sort these thresholds haven't been checked against measurements. In oxides, the same method's least thresholds for O came out 60% and 72% under two measured ones."], "members": [{"member": "S in MoS2", "note": "This is the bulk crystal, in which the next layer stops an atom that would leave a monolayer.", "r²SCAN": 18.0}, {"member": "S in WS2", "note": "This is the bulk crystal, in which the next layer stops an atom that would leave a monolayer.", "r²SCAN": 19.7}, {"member": "Se in WSe2", "note": "This is the bulk crystal, in which the next layer stops an atom that would leave a monolayer.", "r²SCAN": 26.0}]}, {"quantity": "the energy stored in the relaxed damage that the weakest damaging kick leaves, in eV", "methods_and_checks": ["Single points in VASP, without spin, on the damage that r²SCAN's molecular dynamics left, relaxed in r²SCAN. The members' damage may be of different kinds. These energies haven't been checked against measurements."], "members": [{"member": "S in MoS2", "note": "This is the bulk crystal, in which the next layer stops an atom that would leave a monolayer.", "r²SCAN": 6.01, "PBEsol": 5.56, "RPBE": 5.84, "HSE06": 6.06}, {"member": "S in WS2", "note": "This is the bulk crystal, in which the next layer stops an atom that would leave a monolayer.", "r²SCAN": 7.16, "PBEsol": 6.61, "RPBE": 6.88, "HSE06": 7.14}, {"member": "Se in WSe2", "note": "This is the bulk crystal, in which the next layer stops an atom that would leave a monolayer.", "r²SCAN": 6.87, "PBEsol": 6.27, "RPBE": 6.68, "HSE06": 6.91}], "agreement": {"margin": 0.2, "all methods": {"on_each_member's_sign": {"agree": 3, "disagree": 0}, "on_each_pair's_order": {"agree": 2, "disagree": 0, "too_close_to_tell": 1}}, "PBEsol against r²SCAN": {"on_each_member's_sign": {"agree": 3, "disagree": 0}, "on_each_pair's_order": {"agree": 3, "disagree": 0}, "mean_difference": -0.533, "mean_absolute_difference_as_percent_of_the_mean_size": 8.0, "mean_absolute_difference_in_changes_between_members_as_percent_of_their_mean_size": 13.0}, "RPBE against r²SCAN": {"on_each_member's_sign": {"agree": 3, "disagree": 0}, "on_each_pair's_order": {"agree": 2, "disagree": 0, "too_close_to_tell": 1}, "mean_difference": -0.213, "mean_absolute_difference_as_percent_of_the_mean_size": 3.2, "mean_absolute_difference_in_changes_between_members_as_percent_of_their_mean_size": 9.6}, "HSE06 against r²SCAN": {"on_each_member's_sign": {"agree": 3, "disagree": 0}, "on_each_pair's_order": {"agree": 3, "disagree": 0}, "mean_difference": 0.0233, "mean_absolute_difference_as_percent_of_the_mean_size": 0.5, "mean_absolute_difference_in_changes_between_members_as_percent_of_their_mean_size": 6.1}}}]}